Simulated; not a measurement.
{"title": "ZnCl₂ leaving (*Cl)(*SH)₂ZnCl, on bare zinc-blende ZnS(110) (after 2 HCl)", "sort": "desorption of a product", "process": "chemical etching, by neutral molecules or atoms in a vacuum, with no ions, light or solvent", "equation": "(*Cl)(*SH)₂ZnCl → the surface without it + ZnCl₂(g)", "notation": "A star marks an atom that is bound to the rest of the solid, a dot a dangling bond, and (g) one molecule or atom in the gas.", "surface": "bare zinc-blende ZnS(110). The surface had already been through *Zn + *S + HCl(g) → *Zn–Cl + *S–H. Then came *ZnCl + *S + HCl(g) → *ZnCl–Cl + *S–H. Each earlier step gave the lowest such product that a search found, whatever its barrier.", "series": [{"series": "A surface atom desorbs with its end groups (the earlier steps: 2 × HCl on one cation; what leaves with it: Cl₂)", "what_changes": "the surface and its site", "here": "bare zinc-blende ZnS(110); Zn"}, {"series": "A surface atom desorbs with its end groups (the surface: bare zinc-blende ZnS(110); the earlier steps: 2 × HX on one Zn; what leaves with it: X₂; the atom: Zn)", "what_changes": "the halogen X", "here": "Cl"}], "method": {"slab": "The slab was cut from the bulk crystal, with 5 atomic layers and a bare, relaxed back. The lowest 2 are held. For this record DFT relaxed all but the 24 held atoms of the slab's 64 (Zn₃₀H₂S₃₀Cl₂), in a periodic cell of 11.39 by 10.74 Å at 90° (1.22 nm²) that is 22.5 Å high.", "dft": "Plane-wave PAW DFT, with a cutoff of 510 eV (around which the plane waves fade out), a 2×2 mesh of k-points shifted from Γ by 0.5 and 0.5 of a step, Gaussian smearing of 0.01 eV and a dipole correction. Each gas is one molecule in a box, at the same cutoff. Structures were converged on r²SCAN+rVV10's own forces, to 0.03 eV/Å unless a doubt says otherwise, by our optimiser, in which a learned potential only chooses the next point. Each energy is then a single point with a search for lower electronic states, magnetic ones included. The values in HSE06-D3(BJ), rev-vdW-DF2, RPBE and ωB97M-V are such single points on r²SCAN+rVV10's structures, and not those methods' own minima or saddles. RPBE has no dispersion term, so can put a state that dispersion binds, as it does a large adsorbed molecule, far too high.", "search": "Paths were searched with the potential PET-MAD (PET-MAD-S 1.6, learned from r²SCAN without spin), with D3(BJ) added. From 1 choice of reacting atoms it relaxed 80 poses with the bonds half made, tried to climb from 1 of them to saddles, and drove the bonds from 10 other starts, and found 10 paths, repeats included. One of the lowest paths was then tried in DFT. A lower path, or another reaction altogether, may exist. Beside those counts, a second search from 21 new starts, with another learned potential, offered DFT no further path. The lowest product was also sought by a second search, from new starts.", "zero_point_terms": "They are harmonic, from the vibrations of 15 atoms at and around the reacting bonds, with all the others held.", "warnings": "The optimiser's points go through the program's interface for dynamics, which can warn of a trajectory's energy whenever the search jumps to an unrelated structure. A real change of electronic state at a given structure shows against its single point, and is then listed as a doubt."}, "known_errors": ["This sort of step hasn't been checked against measurements. Where 17 saddles from the same search were set against experiments, mostly for small molecules on silicon and metals, r²SCAN+rVV10's energy from the gas was off by 0.38 eV on average (70% of their mean size), and too low in 16.", "In a random 44 steps with a whole barrier, a harder search from another seed moved that by a mean 0.04 eV (3%), and lowered no highest saddle by over 0.05 eV, but in two it found only a barrier 0.3 or 0.5 eV (5 or 48%) higher. Of eight with a partial or stray path, it lowered one by 1.05 eV (75% of those barriers' mean). Of 11 with no barrier, it gave a saddle in one. ", "Energies are electronic ones, extrapolated to no smearing, with no zero-point, thermal or entropy terms and no spin–orbit coupling. They hold for this slab and coverage, and the slab's size wasn't varied for this case.", "A surface that earlier steps prepared may not be in its lowest form. "], "reacting_bonds": {"mechanism_searched": "The reacting Zn atom and its Cl₂ are drawn away from every atom that holds them. They may rest on others before they desorb.", "site_and_mechanism": "directly", "bonds_to_break": ["Zn49–S56", "Zn49–S60", "Cl63–Zn50"]}, "outcome": "No saddle was found. The atoms were dragged into the product's bonding, and fell out of it when they were let go. So as far as it was followed, the step needs only the rise to the products apart. The rest of the way to the gas wasn't calculated.", "values": [{"quantity": "rise with no saddle", "definition": "The energy of the products apart less that of the surface before the step. r²SCAN+rVV10 found no saddle on the way. The other methods didn't test for one.", "eV": {"r²SCAN+rVV10": 1.24, "HSE06-D3(BJ)": 1.32, "rev-vdW-DF2": 0.95, "RPBE": 0.19, "ωB97M-V": 1.13}, "agreement": "The slab's 4 methods with dispersion span 0.37 eV, or 30% of r²SCAN+rVV10's value.", "zero_point_term_to_add_eV": {"r²SCAN+rVV10": -0.03}}, {"quantity": "reaction energy", "definition": "The energy of the products apart less that of the surface before the step. It's negative where the step releases energy. The surface after is the lowest of 2 relaxed forms.", "eV": {"r²SCAN+rVV10": 1.24, "HSE06-D3(BJ)": 1.32, "rev-vdW-DF2": 0.95, "RPBE": 0.19, "ωB97M-V": 1.13}, "agreement": "The slab's 4 methods with dispersion agree on the sign, and span 0.37 eV, or 30% of r²SCAN+rVV10's value. RPBE, without dispersion, has the same sign as r²SCAN+rVV10.", "zero_point_term_to_add_eV": {"r²SCAN+rVV10": -0.03}}], "notes": ["A separate search over sites and conformers found no product of this equation alone that lies more than 0.05 eV below this path's."], "states": {"about": "All of these are r²SCAN+rVV10's, unless a key names another method. An atom's number is its place in the cell, and a bonded neighbour is any atom within about 1.3 times the sum of the covalent radii, which at a saddle can be a mere contact. Energies count from the surface before the step, with any arriving gas far away. Stiff vibrations are the harmonic ones above 1300 cm⁻¹, of the atoms around the reacting bonds alone. A slab's gap and edges are those of the whole thin slab at its k-points, surface states and underside included, so they aren't the material's own. Those points omit Γ, so they can overstate even the slab's gap, and serve only to compare states. Where a molecule has no bound empty level, its LUMO is a state of its box. The dipole is the whole cell's, and is positive where its positive end is on top.", "in_order": [{"state": "the surface before the step", "is": "a minimum", "energy_eV": 0.0, "lengths_Å": {"Zn49–S56": 2.45, "Zn49–S60": 2.45, "Cl63–Zn50": 2.41}, "stiff_vibrations_per_cm": [2648, 2650], "bonded_neighbours_Å": {"Zn49": "Cl61 2.12, Cl63 2.28, S60 2.45, S56 2.45", "Zn50": "S55 2.29, S59 2.29, S44 2.35, Cl63 2.41", "S56": "H64 1.35, Zn51 2.33, Zn39 2.41, Zn49 2.45", "S60": "H62 1.35, Zn53 2.34, Zn37 2.41, Zn49 2.45", "Cl63": "Zn49 2.28, Zn50 2.41"}, "bader_charges_e": {"Zn49": 1.1, "Zn50": 1.0, "S56": -0.46, "S60": -0.46, "Cl63": -0.63}, "gap_eV": {"r²SCAN+rVV10": 3.51, "HSE06-D3(BJ)": 4.21}, "band_edges_from_the_vacuum_eV": {"r²SCAN+rVV10": {"highest_filled": -7.04, "lowest_empty": -3.53}, "HSE06-D3(BJ)": {"highest_filled": -7.51, "lowest_empty": -3.29}}, "dipole_e_Å": -0.37}, {"state": "the path's start", "is": "a minimum", "energy_eV": 0.0, "lengths_Å": {"Zn49–S56": 2.45, "Zn49–S60": 2.45, "Cl63–Zn50": 2.4}}, {"state": "the path's end", "is": "no minimum, but the point to which the atoms were dragged", "energy_eV": 0.98, "lengths_Å": {"Zn49–S56": 4.06, "Zn49–S60": 4.06, "Cl63–Zn50": 4.22}}, {"state": "the surface after the step", "is": "a minimum", "stiff_vibrations_per_cm": [2643, 2646], "bonded_neighbours_Å": {"Zn50": "S55 2.24, S59 2.24, S44 2.28", "S56": "H64 1.35, Zn51 2.28, Zn39 2.36", "S60": "H62 1.35, Zn53 2.28, Zn37 2.36"}, "bader_charges_e": {"Zn50": 0.91, "S56": -0.4, "S60": -0.4}, "gap_eV": {"r²SCAN+rVV10": 3.6, "HSE06-D3(BJ)": 4.3}, "band_edges_from_the_vacuum_eV": {"r²SCAN+rVV10": {"highest_filled": -6.16, "lowest_empty": -2.55}, "HSE06-D3(BJ)": {"highest_filled": -6.59, "lowest_empty": -2.3}}, "dipole_e_Å": 0.24}, {"state": "the leaving gas", "is": "a molecule of ZnCl₂", "bonded_neighbours_Å": {"Zn49": "Cl61 2.05, Cl63 2.05", "Cl63": "Zn49 2.05"}, "bader_charges_e": {"Zn49": 1.09, "Cl63": -0.55}, "homo_lumo_gap_eV": {"r²SCAN+rVV10": 5.9, "HSE06-D3(BJ)": 6.78}}]}, "structures": {"about": "Positions in Å of the reacting groups and the atoms that hold them, with the vacuum along +z. The minima and saddles are r²SCAN+rVV10's. The slab is periodic in its plane, so two bonded atoms may be printed a cell apart.", "the path's start": "Zn37 1.93 8.00 11.69; Zn39 5.66 8.00 11.69; S44 3.80 6.68 11.80; Zn49 3.80 9.16 15.16; Zn50 3.80 5.28 13.68; Zn51 7.74 10.49 13.27; Zn53 -0.14 10.49 13.27; S55 5.66 3.97 13.87; S56 5.78 9.30 13.72; S59 1.93 3.97 13.87; S60 1.81 9.30 13.72; Cl61 3.80 10.61 16.70; H62 1.20 8.32 14.42; Cl63 3.80 6.90 15.46; H64 6.40 8.32 14.42", "the surface after the step": "Zn37 1.92 8.08 11.81; Zn39 5.68 8.08 11.81; S44 3.80 6.72 11.83; Zn50 3.80 4.98 13.29; Zn51 7.67 10.40 13.26; Zn53 -0.08 10.40 13.26; S55 5.69 3.93 13.85; S56 5.70 9.39 13.78; S59 1.90 3.93 13.85; S60 1.90 9.38 13.78; H62 1.29 8.42 14.50; H64 6.30 8.42 14.50"}, "run_times": ["search for the lowest product with the learned potential PET-MAD and D3(BJ), 3 runs (62 to 64 atoms): 70 to 131 s each on 16 vCPUs (AMD EPYC, Intel Xeon).", "r²SCAN+rVV10 relaxation, with the learned potential PET-MAD choosing the steps, 9 runs (60 to 64 atoms): 43 to 101 s each on 16 vCPUs (AMD EPYC, Intel Xeon, Intel Xeon 6975P-C).", "r²SCAN+rVV10 single point, with a search for lower electronic states, 12 runs (60 to 64 atoms): 59 to 130 s each on 16 vCPUs (AMD EPYC, Intel Xeon).", "r²SCAN+rVV10 relaxation of a molecule in the DFT code, with the learned potential PET-MAD choosing the steps, 2 runs (2 to 3 atoms): 11 to 33 s each on 8 vCPUs (AMD EPYC, Intel Xeon).", "r²SCAN+rVV10 single point of a molecule in the DFT code, with a search for lower electronic states, 2 runs (2 to 3 atoms): 14 to 29 s each on 8 vCPUs (AMD EPYC, Intel Xeon).", "relaxations with the learned potential PET-MAD and D3(BJ) (64 atoms): 74 s on 8 vCPUs (Intel Xeon).", "search for the step's paths with the learned potential PET-MAD and D3(BJ) (64 atoms): 157 s on 16 vCPUs (Intel Xeon).", "starts for a second search with the learned potential PET-MAD and D3(BJ) (64 atoms): 86 s on 8 vCPUs (Intel Xeon).", "searches for saddles and their ends with a learned potential, and not DFT (64 atoms): 4 s on one shared H100.", "r²SCAN+rVV10 search for saddles and their ends in the DFT code, with the learned potential PET-MAD choosing the steps (64 atoms): 721 s on 16 vCPUs (Intel Xeon).", "first guesses at the step's saddles with the learned potential PET-MAD and D3(BJ) (64 atoms): 76 s on 16 vCPUs (Intel Xeon).", "relaxations with a learned potential, and not DFT (61 atoms): 3 s on one shared H100.", "checks of the proposed structures with the learned potential PET-MAD and D3(BJ) (64 atoms): 19 s on 8 vCPUs (Intel Xeon).", "rev-vdW-DF2 single point of a molecule in the DFT code, with a search for lower electronic states (3 atoms): 31 s on 8 vCPUs (Intel Xeon).", "RPBE single point of a molecule in the DFT code, with a search for lower electronic states (3 atoms): 19 s on 8 vCPUs (Intel Xeon).", "HSE06-D3(BJ) single point of a molecule in the DFT code, with a search for lower electronic states (3 atoms): 30 s on 8 vCPUs (Intel Xeon).", "ωB97M-V single point of a molecule in the DFT code, with a search for lower electronic states (3 atoms): 72 s on 8 vCPUs (Intel Xeon).", "rev-vdW-DF2 single point, with a search for lower electronic states, 2 runs (61 to 64 atoms): 62 to 113 s each on 16 vCPUs (AMD EPYC).", "RPBE single point, with a search for lower electronic states, 2 runs (61 to 64 atoms): 72 to 167 s each on 16 vCPUs (Intel Xeon).", "HSE06-D3(BJ) single point, with a search for lower electronic states, 2 runs (61 to 64 atoms): 17 to 27 s each on one H100.", "ωB97M-V single point, with a search for lower electronic states, 2 runs (61 to 64 atoms): 37 to 43 s each on one H100.", "r²SCAN+rVV10 force constants by finite differences in the DFT code, 2 runs (61 to 64 atoms): 729 to 1,383 s each on 16 vCPUs (Intel Xeon).", "r²SCAN+rVV10 force constants by finite differences in the DFT code (3 atoms): 87 s on 8 vCPUs (Intel Xeon)."]}